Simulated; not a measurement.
{"formula": "CaTiGeO5", "space_group": "C2/c", "property": "band gap", "method": {"name": "HSE06, without phonons or spin–orbit coupling, but for the values that name the coupling", "program": "dft", "known_error": "In our tests on 35 oxides of early transition metals to which it gave over 4 eV, HSE06's gap was always wider than the measured one, mostly an edge of absorption, by 1.0 eV on average."}, "notes": ["HSE06's band edges were sought on its k-mesh, at points where the ground state's bands lie at or near their edges, and where its own levels pointed to a narrower gap. So a place that symmetry doesn't fix is usually taken from those bands, and is only rough.", "Coordinates of k are in the reciprocal axes of the conventional cell."], "values": {"band_gap_eV": 4.48, "gap_type": "indirect", "valence_top_at": "near k = (0.34, 0, −0.31)", "conduction_bottom_at": "Γ", "least_direct_gap_eV": 4.53, "least_direct_gap_at": "Γ", "band_gap_with_spin_orbit_eV": 4.48}, "structure": {"cell": {"a": 6.668, "b": 8.882, "c": 7.132, "beta": 113.66}, "sites": [["Ca", "4e", 0, 0.3257, 0.25], ["Ti", "4a", 0, 0, 0], ["Ge", "4e", 0, 0.6815, 0.25], ["O", "4e", 0, 0.067, 0.25], ["O", "8f", 0.1056, 0.2087, 0.6066], ["O", "8f", 0.1901, 0.4423, 0.9212]], "relaxed_in": "r²SCAN", "starting_structure": "a calculated one from the Materials Project"}, "ground_state": {"method": "r²SCAN", "program": "dft", "energy_above_hull_meV_per_atom": 0, "band_gap_eV": 3.27, "magnetic_order": "none"}, "notes_on_the_results": {"notes": ["Spin–orbit coupling doesn't change the gap in r²SCAN on this structure, and so is taken not to change HSE06's."]}, "run_times": {"this_property": ["HSE06 single point with band energies (16 atoms, 30 k-points, bands at 2 k-points): 47 s on 16 vCPUs (AMD EPYC).", "r²SCAN+SOC single point with band energies (16 atoms, 48 k-points, with a search for the band edges): 2.3 min on 16 vCPUs (AMD EPYC).", "Together these used 50 vCPU-minutes.", "Of these, the runs added for a study of the band edges with spin–orbit coupling used 37 vCPU-minutes."]}}